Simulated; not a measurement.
{"formula": "PrSiP3", "space_group": "Pna2_1", "property": "elastic stiffness", "method": {"name": "r²SCAN, from the stresses under strains of about 1% with the atoms relaxed, at 0 K", "program": "our DFT code", "known_error": "In our tests of r²SCAN on semiconductors and insulators without moments, the bulk modulus was typically 6% from the measured one (167 crystals), and the shear modulus 4%, mostly too high (57)."}, "notes": ["The constants are the independent ones, in Voigt's notation, with x along a and y in the plane of a and b.", "The first three moduli are a polycrystal's, as Hill's means of Reuss's and Voigt's bounds, and they give the sound speeds and the Debye temperature. The hydrostatic bulk modulus is a single crystal's, in the limit of zero pressure. The minimum conductivity is Cahill's estimate of what vibrations alone would carry in the same solid fully disordered, at high temperature, and isn't the crystal's.", "An elastically stable crystal can still have unstable vibrations.", "With 4f held in the core, any softening from those electrons' order or their response to a strain is left out. In our tests on 19 such crystals of trivalent lanthanides, eight of them elements, the bulk modulus was typically 4% from the measured one.", "The remaining notes are on the crystal's structure and ground state.", "Pr is calculated as trivalent, with its 4f electrons held in the core, so their moment and levels are left out. Its PAW file is pslibrary's, regenerated with an added f projector that was set by agreement with VASP."], "caution": "The crystal's structure or ground state is in some doubt; see the notes after the results.", "structure": {"cell": {"a": 5.904, "b": 25.523, "c": 5.738}, "sites": [["Pr", "4a", 0.025, 0.0984, 0], ["Pr", "4a", 0.026, 0.4098, 0.4993], ["Si", "4a", 0.055, 0.7062, 0.4213], ["Si", "4a", 0.1155, 0.2092, 0.4235], ["P", "4a", 0.0187, 0.1281, 0.5025], ["P", "4a", 0.0227, 0.7118, 0.032], ["P", "4a", 0.029, 0.3754, 0.0022], ["P", "4a", 0.0867, 0.2162, 0.0339], ["P", "4a", 0.1836, 0.9977, 0.2979], ["P", "4a", 0.1853, 0.9978, 0.6957]], "relaxed_in": "r²SCAN", "starting_structure": "a calculated one from the Materials Project"}, "values": {"bulk_modulus_GPa": 66.8, "shear_modulus_GPa": 43.8, "young_modulus_GPa": 108, "poisson_ratio": 0.23, "elastically_stable": true, "elastic_constants_GPa": {"C11": 119, "C12": 42.9, "C13": 13.9, "C22": 141, "C23": 33.0, "C33": 167, "C44": 37.3, "C55": 39.3, "C66": 36.2}, "density_g_per_cm3": 4.02, "hydrostatic_bulk_modulus_GPa": 66.2, "bulk_modulus_bounds_GPa": [66.2, 67.4], "shear_modulus_bounds_GPa": [42.5, 45.0], "universal_anisotropy_index": 0.32, "bulk_over_shear_modulus": 1.53, "young_moduli_along_x_y_z_GPa": [106, 121, 159], "linear_compressibilities_along_x_y_z_per_TPa": [6.37, 4.06, 4.66], "longitudinal_sound_speed_km_per_s": 5.58, "transverse_sound_speed_km_per_s": 3.3, "mean_sound_speed_km_per_s": 3.65, "debye_temperature_K": 390, "minimum_lattice_thermal_conductivity_W_per_m_K": 0.87}, "ground_state": {"method": "r²SCAN", "program": "our DFT code", "energy_above_hull_meV_per_atom": 0, "magnetic_order_without_4f_moments": "none"}, "notes_on_the_results": {"notes": ["The remaining notes are on the crystal's structure and ground state.", "In r²SCAN, a gap as narrow as this crystal's is often half the real one, or less."]}, "run_times": {"this_property": ["Our DFT code, r²SCAN relaxation in a fixed cell for the elastic constants, 7 runs (40 atoms, 64 k-points): from 64 s (3 steps) to 3.4 min (7 steps) on 16 vCPUs (AMD EPYC), summing to 18 min.", "Our DFT code, r²SCAN single point for the elastic constants (40 atoms, 64 k-points): 30 s on 16 vCPUs (AMD EPYC).", "Together these used 4.8 vCPU-hours."]}}